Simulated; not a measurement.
{"material": "amorphous P₀.₈Sc₀.₂O₂.₃ on GaN", "family": "amorphous insulators on GaN and silicon carbide", "design": {"channel": "GaN", "host": "P", "guest": "Sc", "share": 0.2, "nitrogen": 0}, "what": "one periodic stack of amorphous P₀.₈Sc₀.₂O₂.₃ and GaN(0001), with two interfaces", "formula": "Ga120Sc7H18N120O87P27", "method": "Quenched from the melt with the learned potential PET-MAD, and partly relaxed in r²SCAN with the channel's inner planes held. The barriers use this stack's line-up, HSE06 edges for the channel, and dielectric-dependent PBE0 edges for the vibrating glass. The channel is two mirrored halves, whose backs are capped with hydrogen and face each other across a gap.", "check_against_measurements": {"summary": "Barriers for holes were compared with 18 photoemission values from three groups, mostly of simple oxides on GaN. A change of insulator within one group's values was 0.63 eV off, against 1.03 eV for predicting no change, but among the metal oxides alone it was hardly better than predicting no change. Barriers for electrons failed the same check (1.6 eV off, no better than no change), and oxynitrides, the interface's own dipole and the other properties are unchecked.", "properties": {"barrier for holes": {"bar": "missed, with an error in a change of 0.63 eV, where 0.5 was allowed and predicting no change gives 1.03", "least_change_taken_as_resolved": "0.65 eV"}}, "failed": {"barrier for electrons": "an error in a change of 1.63 eV, against a bar of 0.50 and 1.60 for predicting no change"}}, "known_limit": "Against 12 measured cases on GaN and SiC, ten of this method's conduction edges were within about 0.8 eV, as often high as low. MgO's was about 3 eV too low, and that of an oxide of Al and Ti 1.5 eV too high. So a change in the barrier for electrons between insulators was no better than predicting none.", "caveats": ["By our own rule, a cell is partly crystallised if its cations' strongest Bragg peak is over half a perfect crystal's. Glassy ones have 0.15 to 0.4 of it, and some lie between.", "The hybrid's gaps of these glasses can miss those of real films by about 2 eV either way. Silica's is 9.9 eV against a measured 8.9 (Afanas'ev and Stesmans, 2000), and MgO's barriers on GaN are 2.3 eV for holes and 0.1 for electrons, against a measured 1.2 and 2.8 (Supardan and colleagues, 2019)."], "quench_ps": 14.1, "partly_crystallised": false, "strongest_bragg_peak_of_the_cations": 0.269, "barriers_ev": {"electrons": 4.596, "holes": 1.105}, "r2scan_gap_at_one_k_point_ev": 0.851, "largest_force_left_ev_angstrom": 0.083, "structure_from_learned_potential": {"lattice_angstrom": [[9.567, 5.524, 0.0], [-9.567, 5.524, 0.0], [0.0, 0.0, 47.402]], "sites_fractional": [["Ga", 0.0026, 0.5047, 0.5919], ["Ga", 0.1631, 0.8311, 0.5918], ["Ga", 0.9961, 0.0048, 0.59], ["Ga", 0.1727, 0.3344, 0.5899], ["Ga", 0.3355, 0.6709, 0.5909], ["Ga", 0.339, 0.167, 0.5896], ["Ga", 0.5034, 0.4977, 0.5923], ["Ga", 0.6696, 0.8311, 0.5919], ["Ga", 0.5088, 0.004, 0.5926], ["Ga", 0.6711, 0.3373, 0.5886], ["Ga", 0.8344, 0.6676, 0.5929], ["Ga", 0.8343, 0.1706, 0.5911], ["N", 0.1695, 0.6686, 0.5775], ["N", 0.3361, 0.9963, 0.5798], ["N", 0.1703, 0.1654, 0.5776], ["N", 0.3386, 0.5034, 0.5793], ["N", 0.5044, 0.8359, 0.5788], ["N", 0.5015, 0.3343, 0.5763], ["N", 0.667, 0.6619, 0.5783], ["N", 0.8303, 0.0031, 0.5774], ["N", 0.6681, 0.169, 0.5772], ["N", 0.8371, 0.503, 0.5773], ["N", 0.9983, 0.8384, 0.5785], ["N", 0.0047, 0.3364, 0.5794], ["Ga", 0.1669, 0.6668, 0.5369], ["Ga", 0.3338, 0.9987, 0.5375], ["Ga", 0.167, 0.166, 0.5365], ["Ga", 0.335, 0.501, 0.5373], ["Ga", 0.5011, 0.8341, 0.5374], ["Ga", 0.5003, 0.3342, 0.5361], ["Ga", 0.667, 0.6655, 0.5374], ["Ga", 0.8324, 0.0001, 0.5367], ["Ga", 0.6665, 0.1665, 0.5365], ["Ga", 0.8342, 0.5011, 0.5368], ["Ga", 0.9992, 0.8335, 0.5373], ["Ga", 0.0002, 0.3341, 0.5374], ["N", 0.0, 0.5, 0.5236], ["N", 0.1667, 0.8333, 0.5236], ["N", 0.0, 0.0, 0.5236], ["N", 0.1667, 0.3333, 0.5236], ["N", 0.3333, 0.6667, 0.5236], ["N", 0.3333, 0.1667, 0.5236], ["N", 0.5, 0.5, 0.5236], ["N", 0.6667, 0.8333, 0.5236], ["N", 0.5, 0.0, 0.5236], ["N", 0.6667, 0.3333, 0.5236], ["N", 0.8333, 0.6667, 0.5236], ["N", 0.8333, 0.1667, 0.5236], ["Ga", 0.0, 0.5, 0.4823], ["Ga", 0.1667, 0.8333, 0.4823], ["Ga", 0.0, 0.0, 0.4823], ["Ga", 0.1667, 0.3333, 0.4823], ["Ga", 0.3333, 0.6667, 0.4823], ["Ga", 0.3333, 0.1667, 0.4823], ["Ga", 0.5, 0.5, 0.4823], ["Ga", 0.6667, 0.8333, 0.4823], ["Ga", 0.5, 0.0, 0.4823], ["Ga", 0.6667, 0.3333, 0.4823], ["Ga", 0.8333, 0.6667, 0.4823], ["Ga", 0.8333, 0.1667, 0.4823], ["N", 0.1667, 0.6667, 0.4688], ["N", 0.3333, 1.0, 0.4688], ["N", 0.1667, 0.1667, 0.4688], ["N", 0.3333, 0.5, 0.4688], ["N", 0.5, 0.8333, 0.4688], ["N", 0.5, 0.3333, 0.4688], ["N", 0.6667, 0.6667, 0.4688], ["N", 0.8333, 1.0, 0.4688], ["N", 0.6667, 0.1667, 0.4688], ["N", 0.8333, 0.5, 0.4688], ["N", 0.0, 0.8333, 0.4688], ["N", 1.0, 0.3333, 0.4688], ["Ga", 0.1667, 0.6667, 0.4275], ["Ga", 0.3333, 1.0, 0.4275], ["Ga", 0.1667, 0.1667, 0.4275], ["Ga", 0.3333, 0.5, 0.4275], ["Ga", 0.5, 0.8333, 0.4275], ["Ga", 0.5, 0.3333, 0.4275], ["Ga", 0.6667, 0.6667, 0.4275], ["Ga", 0.8333, 1.0, 0.4275], ["Ga", 0.6667, 0.1667, 0.4275], ["Ga", 0.8333, 0.5, 0.4275], ["Ga", 0.0, 0.8333, 0.4275], ["Ga", 1.0, 0.3333, 0.4275], ["N", 0.0, 0.5, 0.414], ["N", 0.1667, 0.8333, 0.414], ["N", 0.0, 0.0, 0.414], ["N", 0.1667, 0.3333, 0.414], ["N", 0.3333, 0.6667, 0.414], ["N", 0.3333, 0.1667, 0.414], ["N", 0.5, 0.5, 0.414], ["N", 0.6667, 0.8333, 0.414], ["N", 0.5, 0.0, 0.414], ["N", 0.6667, 0.3333, 0.414], ["N", 0.8333, 0.6667, 0.414], ["N", 0.8333, 0.1667, 0.414], ["Ga", 0.0, 0.5, 0.3727], ["Ga", 0.1667, 0.8333, 0.3727], ["Ga", 0.0, 0.0, 0.3727], ["Ga", 0.1667, 0.3333, 0.3727], ["Ga", 0.3333, 0.6667, 0.3727], ["Ga", 0.3333, 0.1667, 0.3727], ["Ga", 0.5, 0.5, 0.3727], ["Ga", 0.6667, 0.8333, 0.3727], ["Ga", 0.5, 0.0, 0.3727], ["Ga", 0.6667, 0.3333, 0.3727], ["Ga", 0.8333, 0.6667, 0.3727], ["Ga", 0.8333, 0.1667, 0.3727], ["N", 0.1667, 0.6667, 0.3592], ["N", 0.3333, 1.0, 0.3592], ["N", 0.1667, 0.1667, 0.3592], ["N", 0.3333, 0.5, 0.3592], ["N", 0.5, 0.8333, 0.3592], ["N", 0.5, 0.3333, 0.3592], ["N", 0.6667, 0.6667, 0.3592], ["N", 0.8333, 1.0, 0.3592], ["N", 0.6667, 0.1667, 0.3592], ["N", 0.8333, 0.5, 0.3592], ["N", 0.0, 0.8333, 0.3592], ["N", 1.0, 0.3333, 0.3592], ["H", 0.3333, 1.0, 0.3377], ["H", 0.1667, 0.1667, 0.3377], ["H", 0.3333, 0.5, 0.3377], ["H", 0.5, 0.8333, 0.3377], ["H", 0.6667, 0.6667, 0.3377], ["H", 0.6667, 0.1667, 0.3377], ["H", 0.8333, 0.5, 0.3377], ["H", 0.0, 0.8333, 0.3377], ["H", 1.0, 0.3333, 0.3377], ["Ga", 0.0044, 0.501, 0.999], ["Ga", 0.1669, 0.8358, 0.0019], ["Ga", 0.9976, 0.0006, 0.9991], ["Ga", 0.1706, 0.3363, 0.0004], ["Ga", 0.3362, 0.6643, 0.0023], ["Ga", 0.3419, 0.1664, 0.0002], ["Ga", 0.5069, 0.5062, 0.9978], ["Ga", 0.6705, 0.8347, 0.0026], ["Ga", 0.5007, 0.995, 0.0038], ["Ga", 0.6818, 0.3272, 0.9973], ["Ga", 0.8353, 0.6697, 0.0019], ["Ga", 0.8268, 0.1819, 0.9984], ["N", 0.1688, 0.6695, 0.0136], ["N", 0.3349, 0.9989, 0.0147], ["N", 0.1706, 0.1665, 0.0109], ["N", 0.337, 0.4974, 0.0144], ["N", 0.5012, 0.8278, 0.0151], ["N", 0.5114, 0.336, 0.0101], ["N", 0.6697, 0.6676, 0.0152], ["N", 0.8358, 0.0126, 0.0121], ["N", 0.6606, 0.1616, 0.0162], ["N", 0.8383, 0.502, 0.012], ["N", 0.0023, 0.8383, 0.0144], ["N", 0.0021, 0.3345, 0.0131], ["Ga", 0.1665, 0.6667, 0.0549], ["Ga", 0.3336, 1.0, 0.0556], ["Ga", 0.167, 0.1665, 0.0541], ["Ga", 0.3345, 0.4994, 0.055], ["Ga", 0.5002, 0.8322, 0.0559], ["Ga", 0.503, 0.3348, 0.0532], ["Ga", 0.6663, 0.666, 0.0554], ["Ga", 0.8341, 0.0029, 0.0541], ["Ga", 0.6667, 0.1668, 0.056], ["Ga", 0.8339, 0.4998, 0.0541], ["Ga", 0.0001, 0.8341, 0.0552], ["Ga", 0.9999, 0.3332, 0.0544], ["N", 0.0, 0.5, 0.0683], ["N", 0.1667, 0.8333, 0.0683], ["N", 0.0, 0.0, 0.0683], ["N", 0.1667, 0.3333, 0.0683], ["N", 0.3333, 0.6667, 0.0683], ["N", 0.3333, 0.1667, 0.0683], ["N", 0.5, 0.5, 0.0683], ["N", 0.6667, 0.8333, 0.0683], ["N", 0.5, 0.0, 0.0683], ["N", 0.6667, 0.3333, 0.0683], ["N", 0.8333, 0.6667, 0.0683], ["N", 0.8333, 0.1667, 0.0683], ["Ga", 0.0, 0.5, 0.1096], ["Ga", 0.1667, 0.8333, 0.1096], ["Ga", 0.0, 0.0, 0.1096], ["Ga", 0.1667, 0.3333, 0.1096], ["Ga", 0.3333, 0.6667, 0.1096], ["Ga", 0.3333, 0.1667, 0.1096], ["Ga", 0.5, 0.5, 0.1096], ["Ga", 0.6667, 0.8333, 0.1096], ["Ga", 0.5, 0.0, 0.1096], ["Ga", 0.6667, 0.3333, 0.1096], ["Ga", 0.8333, 0.6667, 0.1096], ["Ga", 0.8333, 0.1667, 0.1096], ["N", 0.1667, 0.6667, 0.1231], ["N", 0.3333, 1.0, 0.1231], ["N", 0.1667, 0.1667, 0.1231], ["N", 0.3333, 0.5, 0.1231], ["N", 0.5, 0.8333, 0.1231], ["N", 0.5, 0.3333, 0.1231], ["N", 0.6667, 0.6667, 0.1231], ["N", 0.8333, 1.0, 0.1231], ["N", 0.6667, 0.1667, 0.1231], ["N", 0.8333, 0.5, 0.1231], ["N", 0.0, 0.8333, 0.1231], ["N", 1.0, 0.3333, 0.1231], ["Ga", 0.1667, 0.6667, 0.1644], ["Ga", 0.3333, 1.0, 0.1644], ["Ga", 0.1667, 0.1667, 0.1644], ["Ga", 0.3333, 0.5, 0.1644], ["Ga", 0.5, 0.8333, 0.1644], ["Ga", 0.5, 0.3333, 0.1644], ["Ga", 0.6667, 0.6667, 0.1644], ["Ga", 0.8333, 1.0, 0.1644], ["Ga", 0.6667, 0.1667, 0.1644], ["Ga", 0.8333, 0.5, 0.1644], ["Ga", 0.0, 0.8333, 0.1644], ["Ga", 1.0, 0.3333, 0.1644], ["N", 0.0, 0.5, 0.1779], ["N", 0.1667, 0.8333, 0.1779], ["N", 0.0, 0.0, 0.1779], ["N", 0.1667, 0.3333, 0.1779], ["N", 0.3333, 0.6667, 0.1779], ["N", 0.3333, 0.1667, 0.1779], ["N", 0.5, 0.5, 0.1779], ["N", 0.6667, 0.8333, 0.1779], ["N", 0.5, 0.0, 0.1779], ["N", 0.6667, 0.3333, 0.1779], ["N", 0.8333, 0.6667, 0.1779], ["N", 0.8333, 0.1667, 0.1779], ["Ga", 0.0, 0.5, 0.2192], ["Ga", 0.1667, 0.8333, 0.2192], ["Ga", 0.0, 0.0, 0.2192], ["Ga", 0.1667, 0.3333, 0.2192], ["Ga", 0.3333, 0.6667, 0.2192], ["Ga", 0.3333, 0.1667, 0.2192], ["Ga", 0.5, 0.5, 0.2192], ["Ga", 0.6667, 0.8333, 0.2192], ["Ga", 0.5, 0.0, 0.2192], ["Ga", 0.6667, 0.3333, 0.2192], ["Ga", 0.8333, 0.6667, 0.2192], ["Ga", 0.8333, 0.1667, 0.2192], ["N", 0.1667, 0.6667, 0.2327], ["N", 0.3333, 1.0, 0.2327], ["N", 0.1667, 0.1667, 0.2327], ["N", 0.3333, 0.5, 0.2327], ["N", 0.5, 0.8333, 0.2327], ["N", 0.5, 0.3333, 0.2327], ["N", 0.6667, 0.6667, 0.2327], ["N", 0.8333, 1.0, 0.2327], ["N", 0.6667, 0.1667, 0.2327], ["N", 0.8333, 0.5, 0.2327], ["N", 0.0, 0.8333, 0.2327], ["N", 1.0, 0.3333, 0.2327], ["H", 0.3333, 1.0, 0.2542], ["H", 0.1667, 0.1667, 0.2542], ["H", 0.3333, 0.5, 0.2542], ["H", 0.5, 0.8333, 0.2542], ["H", 0.6667, 0.6667, 0.2542], ["H", 0.6667, 0.1667, 0.2542], ["H", 0.8333, 0.5, 0.2542], ["H", 0.0, 0.8333, 0.2542], ["H", 1.0, 0.3333, 0.2542], ["O", 0.0073, 0.6685, 0.6737], ["O", 0.3097, 0.3583, 0.6875], ["O", 0.5245, 0.9703, 0.9665], ["O", 0.9638, 0.7152, 0.7537], ["O", 0.1899, 0.0217, 0.922], ["O", 0.6961, 0.9749, 0.7534], ["P", 0.9986, 0.6653, 0.6427], ["O", 0.9451, 0.1068, 0.8618], ["O", 0.2116, 0.522, 0.9188], ["O", 0.7, 0.8268, 0.9643], ["P", 0.2745, 0.9937, 0.945], ["O", 0.819, 0.5608, 0.871], ["P", 0.6843, 0.0195, 0.7821], ["O", 0.6308, 0.363, 0.9212], ["O", 0.9867, 0.9516, 0.7621], ["P", 0.3054, 0.9044, 0.6927], ["P", 0.0931, 0.0103, 0.6861], ["O", 0.5608, 0.0219, 0.6315], ["P", 0.2346, 0.1243, 0.8952], ["P", 0.8887, 0.8043, 0.76], ["P", 0.1881, 0.5114, 0.9517], ["O", 0.5022, 0.7639, 0.6719], ["O", 0.6676, 0.9702, 0.8732], ["O", 0.436, 0.0552, 0.6924], ["O", 0.0113, 0.7208, 0.8362], ["O", 0.8618, 0.6575, 0.6308], ["O", 0.1826, 0.9398, 0.6923], ["O", 0.3434, 0.3881, 0.7609], ["O", 0.6127, 0.2694, 0.7184], ["P", 0.9, 0.5576, 0.7432], ["O", 0.3675, 0.9527, 0.9277], ["O", 0.0598, 0.5198, 0.9608], ["O", 0.1656, 0.098, 0.6582], ["O", 0.9615, 0.9657, 0.9597], ["O", 0.3044, 0.8995, 0.8197], ["O", 0.7323, 0.1761, 0.786], ["Sc", 0.5618, 0.6716, 0.9306], ["P", 0.9309, 0.7229, 0.8622], ["P", 0.0019, 0.1988, 0.8864], ["O", 0.6741, 0.2011, 0.6712], ["O", 0.5043, 0.8234, 0.9244], ["O", 0.7816, 0.7616, 0.7337], ["P", 0.6967, 0.1048, 0.6486], ["O", 0.7842, 0.2838, 0.9691], ["O", 0.6828, 0.6483, 0.6871], ["O", 0.3979, 0.8871, 0.8759], ["O", 0.7917, 0.5493, 0.7193], ["O", 0.522, 0.5098, 0.9032], ["P", 0.7001, 0.6203, 0.7168], ["P", 0.6364, 0.6124, 0.7964], ["O", 0.3398, 0.6833, 0.6297], ["P", 0.536, 0.382, 0.9014], ["O", 0.1222, 0.8041, 0.6293], ["Sc", 0.715, 0.8283, 0.6664], ["O", 0.7919, 0.7278, 0.7854], ["O", 0.3231, 0.8438, 0.6644], ["P", 0.1016, 0.4965, 0.893], ["O", 0.9172, 0.1946, 0.9116], ["P", 0.5133, 0.3222, 0.6388], ["O", 0.9707, 0.4651, 0.9081], ["O", 0.8233, 0.4553, 0.7656], ["P", 0.5266, 0.9169, 0.8591], ["O", 0.8461, 0.704, 0.9637], ["O", 0.5596, 0.5262, 0.7316], ["P", 0.7307, 0.4048, 0.861], ["Sc", 0.7314, 0.8754, 0.8423], ["Sc", 0.6651, 0.3111, 0.7916], ["O", 0.7374, 0.0216, 0.6671], ["P", 0.1675, 0.2866, 0.6986], ["O", 0.5152, 0.298, 0.672], ["O", 0.5486, 0.0448, 0.8382], ["O", 0.0176, 0.5502, 0.7299], ["O", 0.2359, 0.0522, 0.8694], ["O", 0.2871, 0.8125, 0.7167], ["O", 0.5019, 0.451, 0.6316], ["O", 0.7385, 0.3922, 0.8299], ["O", 0.1991, 0.3123, 0.6287], ["O", 0.6242, 0.0897, 0.921], ["O", 0.3827, 0.6121, 0.7363], ["P", 0.0971, 0.1843, 0.6449], ["O", 0.611, 0.4694, 0.7906], ["O", 0.5141, 0.5426, 0.961], ["O", 0.7055, 0.811, 0.6276], ["O", 0.168, 0.6148, 0.873], ["O", 0.5741, 0.369, 0.8695], ["O", 0.1158, 0.3565, 0.7181], ["O", 0.3203, 0.6395, 0.963], ["O", 0.5121, 0.9431, 0.7894], ["O", 0.6338, 0.6602, 0.8253], ["O", 0.3876, 0.1866, 0.6279], ["O", 0.1359, 0.1852, 0.8988], ["O", 0.1754, 0.3725, 0.9614], ["O", 0.2443, 0.5946, 0.6777], ["P", 0.358, 0.7131, 0.6609], ["P", 0.5655, 0.2108, 0.6907], ["O", 0.5378, 0.6386, 0.7756], ["O", 0.7598, 0.3078, 0.8778], ["O", 0.1737, 0.8696, 0.9626], ["O", 0.4728, 0.1446, 0.7999], ["O", 0.0402, 0.7787, 0.8856], ["P", 0.4386, 0.5301, 0.7519], ["P", 0.832, 0.8255, 0.951], ["P", 0.5159, 0.9573, 0.9344], ["O", 0.8504, 0.7984, 0.859], ["O", 0.8161, 0.2048, 0.6293], ["O", 0.358, 0.1289, 0.9616], ["O", 0.5109, 0.7965, 0.8411], ["O", 0.943, 0.9126, 0.6824], ["O", 0.7836, 0.791, 0.9209], ["P", 0.4506, 0.0065, 0.811], ["O", 0.0504, 0.2309, 0.6718], ["O", 0.1275, 0.1265, 0.7089], ["O", 0.9802, 0.0765, 0.6267], ["O", 0.0077, 0.539, 0.6296], ["Sc", 0.205, 0.5779, 0.7185], ["Sc", 0.2038, 0.8159, 0.8582], ["Sc", 0.7856, 0.2855, 0.9205], ["O", 0.3814, 0.2478, 0.9045], ["O", 0.0905, 0.3632, 0.8774], ["O", 0.6506, 0.3389, 0.6277], ["O", 0.7448, 0.9713, 0.8061]]}, "structure_after_r2scan": {"lattice_angstrom": [[9.567, 5.524, 0.0], [-9.567, 5.524, 0.0], [0.0, 0.0, 47.402]], "sites_fractional": [["Ga", 0.0011, 0.5039, 0.5921], ["Ga", 0.1618, 0.8303, 0.5921], ["Ga", 0.9952, 0.0041, 0.5903], ["Ga", 0.1714, 0.3329, 0.5907], ["Ga", 0.3341, 0.671, 0.5915], ["Ga", 0.3383, 0.1669, 0.5902], ["Ga", 0.5028, 0.4981, 0.5926], ["Ga", 0.6679, 0.8301, 0.5921], ["Ga", 0.5073, 0.0021, 0.5926], ["Ga", 0.6697, 0.3367, 0.5891], ["Ga", 0.833, 0.6671, 0.5927], ["Ga", 0.8324, 0.1694, 0.5919], ["N", 0.1682, 0.6679, 0.5776], ["N", 0.3351, 0.9962, 0.58], ["N", 0.1697, 0.1651, 0.5778], ["N", 0.3369, 0.5029, 0.5798], ["N", 0.5026, 0.8345, 0.5787], ["N", 0.5003, 0.3342, 0.5765], ["N", 0.6661, 0.6617, 0.5782], ["N", 0.8293, 0.0027, 0.5776], ["N", 0.667, 0.1685, 0.5774], ["N", 0.8356, 0.5021, 0.5773], ["N", 0.9975, 0.838, 0.5784], ["N", 0.0034, 0.3353, 0.5798], ["Ga", 0.1668, 0.6668, 0.5371], ["Ga", 0.3337, 0.9988, 0.5378], ["Ga", 0.167, 0.166, 0.5367], ["Ga", 0.3347, 0.501, 0.5376], ["Ga", 0.5008, 0.8338, 0.5375], ["Ga", 0.5002, 0.3341, 0.5363], ["Ga", 0.6669, 0.6656, 0.5374], ["Ga", 0.8321, 0.0002, 0.5369], ["Ga", 0.6664, 0.1665, 0.5367], ["Ga", 0.8339, 0.5009, 0.5369], ["Ga", 0.9992, 0.8336, 0.5373], ["Ga", 0.0, 0.3339, 0.5377], ["N", 0.0, 0.5, 0.5236], ["N", 0.1667, 0.8333, 0.5236], ["N", 0.0, 0.0, 0.5236], ["N", 0.1667, 0.3333, 0.5236], ["N", 0.3333, 0.6667, 0.5236], ["N", 0.3333, 0.1667, 0.5236], ["N", 0.5, 0.5, 0.5236], ["N", 0.6667, 0.8333, 0.5236], ["N", 0.5, 0.0, 0.5236], ["N", 0.6667, 0.3333, 0.5236], ["N", 0.8333, 0.6667, 0.5236], ["N", 0.8333, 0.1667, 0.5236], ["Ga", 0.0, 0.5, 0.4823], ["Ga", 0.1667, 0.8333, 0.4823], ["Ga", 0.0, 0.0, 0.4823], ["Ga", 0.1667, 0.3333, 0.4823], ["Ga", 0.3333, 0.6667, 0.4823], ["Ga", 0.3333, 0.1667, 0.4823], ["Ga", 0.5, 0.5, 0.4823], ["Ga", 0.6667, 0.8333, 0.4823], ["Ga", 0.5, 0.0, 0.4823], ["Ga", 0.6667, 0.3333, 0.4823], ["Ga", 0.8333, 0.6667, 0.4823], ["Ga", 0.8333, 0.1667, 0.4823], ["N", 0.1667, 0.6667, 0.4688], ["N", 0.3333, 1.0, 0.4688], ["N", 0.1667, 0.1667, 0.4688], ["N", 0.3333, 0.5, 0.4688], ["N", 0.5, 0.8333, 0.4688], ["N", 0.5, 0.3333, 0.4688], ["N", 0.6667, 0.6667, 0.4688], ["N", 0.8333, 1.0, 0.4688], ["N", 0.6667, 0.1667, 0.4688], ["N", 0.8333, 0.5, 0.4688], ["N", 0.0, 0.8333, 0.4688], ["N", 1.0, 0.3333, 0.4688], ["Ga", 0.1667, 0.6667, 0.4275], ["Ga", 0.3333, 1.0, 0.4275], ["Ga", 0.1667, 0.1667, 0.4275], ["Ga", 0.3333, 0.5, 0.4275], ["Ga", 0.5, 0.8333, 0.4275], ["Ga", 0.5, 0.3333, 0.4275], ["Ga", 0.6667, 0.6667, 0.4275], ["Ga", 0.8333, 1.0, 0.4275], ["Ga", 0.6667, 0.1667, 0.4275], ["Ga", 0.8333, 0.5, 0.4275], ["Ga", 0.0, 0.8333, 0.4275], ["Ga", 1.0, 0.3333, 0.4275], ["N", 0.0, 0.5, 0.414], ["N", 0.1667, 0.8333, 0.414], ["N", 0.0, 0.0, 0.414], ["N", 0.1667, 0.3333, 0.414], ["N", 0.3333, 0.6667, 0.414], ["N", 0.3333, 0.1667, 0.414], ["N", 0.5, 0.5, 0.414], ["N", 0.6667, 0.8333, 0.414], ["N", 0.5, 0.0, 0.414], ["N", 0.6667, 0.3333, 0.414], ["N", 0.8333, 0.6667, 0.414], ["N", 0.8333, 0.1667, 0.414], ["Ga", 0.0, 0.5, 0.3727], ["Ga", 0.1667, 0.8333, 0.3727], ["Ga", 0.0, 0.0, 0.3727], ["Ga", 0.1667, 0.3333, 0.3727], ["Ga", 0.3333, 0.6667, 0.3727], ["Ga", 0.3333, 0.1667, 0.3727], ["Ga", 0.5, 0.5, 0.3727], ["Ga", 0.6667, 0.8333, 0.3727], ["Ga", 0.5, 0.0, 0.3727], ["Ga", 0.6667, 0.3333, 0.3727], ["Ga", 0.8333, 0.6667, 0.3727], ["Ga", 0.8333, 0.1667, 0.3727], ["N", 0.1667, 0.6667, 0.3592], ["N", 0.3333, 1.0, 0.3592], ["N", 0.1667, 0.1667, 0.3592], ["N", 0.3333, 0.5, 0.3592], ["N", 0.5, 0.8333, 0.3592], ["N", 0.5, 0.3333, 0.3592], ["N", 0.6667, 0.6667, 0.3592], ["N", 0.8333, 1.0, 0.3592], ["N", 0.6667, 0.1667, 0.3592], ["N", 0.8333, 0.5, 0.3592], ["N", 0.0, 0.8333, 0.3592], ["N", 1.0, 0.3333, 0.3592], ["H", 0.3333, 1.0, 0.3377], ["H", 0.1667, 0.1667, 0.3377], ["H", 0.3333, 0.5, 0.3377], ["H", 0.5, 0.8333, 0.3377], ["H", 0.6667, 0.6667, 0.3377], ["H", 0.6667, 0.1667, 0.3377], ["H", 0.8333, 0.5, 0.3377], ["H", 0.0, 0.8333, 0.3377], ["H", 1.0, 0.3333, 0.3377], ["Ga", 0.0023, 0.5006, 0.9993], ["Ga", 0.1654, 0.8358, 0.0018], ["Ga", 0.9945, 0.9985, 0.9987], ["Ga", 0.1683, 0.3358, 0.0002], ["Ga", 0.3346, 0.6641, 0.0021], ["Ga", 0.3398, 0.1656, 0.9999], ["Ga", 0.5044, 0.5051, 0.9978], ["Ga", 0.6677, 0.8337, 0.0026], ["Ga", 0.4987, 0.9944, 0.0034], ["Ga", 0.6794, 0.3258, 0.9972], ["Ga", 0.833, 0.6688, 0.0017], ["Ga", 0.8248, 0.1808, 0.9982], ["N", 0.1676, 0.6696, 0.0137], ["N", 0.3336, 0.9988, 0.0148], ["N", 0.1681, 0.1655, 0.0107], ["N", 0.3347, 0.4968, 0.0145], ["N", 0.4994, 0.8273, 0.0152], ["N", 0.5092, 0.3349, 0.0102], ["N", 0.6676, 0.6668, 0.0153], ["N", 0.8338, 0.0113, 0.0122], ["N", 0.6588, 0.1602, 0.0162], ["N", 0.8362, 0.5012, 0.0121], ["N", 0.0002, 0.8373, 0.0144], ["N", 0.0, 0.3338, 0.0133], ["Ga", 0.1665, 0.6669, 0.0548], ["Ga", 0.3334, 1.0, 0.0554], ["Ga", 0.1665, 0.1663, 0.0538], ["Ga", 0.3342, 0.4994, 0.0549], ["Ga", 0.4999, 0.8321, 0.0557], ["Ga", 0.5027, 0.3345, 0.0531], ["Ga", 0.6661, 0.6658, 0.0553], ["Ga", 0.8338, 0.0029, 0.0539], ["Ga", 0.6663, 0.1665, 0.0559], ["Ga", 0.8335, 0.4998, 0.0541], ["Ga", 0.9997, 0.834, 0.0551], ["Ga", 0.9996, 0.333, 0.0544], ["N", 0.0, 0.5, 0.0683], ["N", 0.1667, 0.8333, 0.0683], ["N", 0.0, 0.0, 0.0683], ["N", 0.1667, 0.3333, 0.0683], ["N", 0.3333, 0.6667, 0.0683], ["N", 0.3333, 0.1667, 0.0683], ["N", 0.5, 0.5, 0.0683], ["N", 0.6667, 0.8333, 0.0683], ["N", 0.5, 0.0, 0.0683], ["N", 0.6667, 0.3333, 0.0683], ["N", 0.8333, 0.6667, 0.0683], ["N", 0.8333, 0.1667, 0.0683], ["Ga", 0.0, 0.5, 0.1096], ["Ga", 0.1667, 0.8333, 0.1096], ["Ga", 0.0, 0.0, 0.1096], ["Ga", 0.1667, 0.3333, 0.1096], ["Ga", 0.3333, 0.6667, 0.1096], ["Ga", 0.3333, 0.1667, 0.1096], ["Ga", 0.5, 0.5, 0.1096], ["Ga", 0.6667, 0.8333, 0.1096], ["Ga", 0.5, 0.0, 0.1096], ["Ga", 0.6667, 0.3333, 0.1096], ["Ga", 0.8333, 0.6667, 0.1096], ["Ga", 0.8333, 0.1667, 0.1096], ["N", 0.1667, 0.6667, 0.1231], ["N", 0.3333, 1.0, 0.1231], ["N", 0.1667, 0.1667, 0.1231], ["N", 0.3333, 0.5, 0.1231], ["N", 0.5, 0.8333, 0.1231], ["N", 0.5, 0.3333, 0.1231], ["N", 0.6667, 0.6667, 0.1231], ["N", 0.8333, 1.0, 0.1231], ["N", 0.6667, 0.1667, 0.1231], ["N", 0.8333, 0.5, 0.1231], ["N", 0.0, 0.8333, 0.1231], ["N", 1.0, 0.3333, 0.1231], ["Ga", 0.1667, 0.6667, 0.1644], ["Ga", 0.3333, 1.0, 0.1644], ["Ga", 0.1667, 0.1667, 0.1644], ["Ga", 0.3333, 0.5, 0.1644], ["Ga", 0.5, 0.8333, 0.1644], ["Ga", 0.5, 0.3333, 0.1644], ["Ga", 0.6667, 0.6667, 0.1644], ["Ga", 0.8333, 1.0, 0.1644], ["Ga", 0.6667, 0.1667, 0.1644], ["Ga", 0.8333, 0.5, 0.1644], ["Ga", 0.0, 0.8333, 0.1644], ["Ga", 1.0, 0.3333, 0.1644], ["N", 0.0, 0.5, 0.1779], ["N", 0.1667, 0.8333, 0.1779], ["N", 0.0, 0.0, 0.1779], ["N", 0.1667, 0.3333, 0.1779], ["N", 0.3333, 0.6667, 0.1779], ["N", 0.3333, 0.1667, 0.1779], ["N", 0.5, 0.5, 0.1779], ["N", 0.6667, 0.8333, 0.1779], ["N", 0.5, 0.0, 0.1779], ["N", 0.6667, 0.3333, 0.1779], ["N", 0.8333, 0.6667, 0.1779], ["N", 0.8333, 0.1667, 0.1779], ["Ga", 0.0, 0.5, 0.2192], ["Ga", 0.1667, 0.8333, 0.2192], ["Ga", 0.0, 0.0, 0.2192], ["Ga", 0.1667, 0.3333, 0.2192], ["Ga", 0.3333, 0.6667, 0.2192], ["Ga", 0.3333, 0.1667, 0.2192], ["Ga", 0.5, 0.5, 0.2192], ["Ga", 0.6667, 0.8333, 0.2192], ["Ga", 0.5, 0.0, 0.2192], ["Ga", 0.6667, 0.3333, 0.2192], ["Ga", 0.8333, 0.6667, 0.2192], ["Ga", 0.8333, 0.1667, 0.2192], ["N", 0.1667, 0.6667, 0.2327], ["N", 0.3333, 1.0, 0.2327], ["N", 0.1667, 0.1667, 0.2327], ["N", 0.3333, 0.5, 0.2327], ["N", 0.5, 0.8333, 0.2327], ["N", 0.5, 0.3333, 0.2327], ["N", 0.6667, 0.6667, 0.2327], ["N", 0.8333, 1.0, 0.2327], ["N", 0.6667, 0.1667, 0.2327], ["N", 0.8333, 0.5, 0.2327], ["N", 0.0, 0.8333, 0.2327], ["N", 1.0, 0.3333, 0.2327], ["H", 0.3333, 1.0, 0.2542], ["H", 0.1667, 0.1667, 0.2542], ["H", 0.3333, 0.5, 0.2542], ["H", 0.5, 0.8333, 0.2542], ["H", 0.6667, 0.6667, 0.2542], ["H", 0.6667, 0.1667, 0.2542], ["H", 0.8333, 0.5, 0.2542], ["H", 0.0, 0.8333, 0.2542], ["H", 1.0, 0.3333, 0.2542], ["O", 0.9989, 0.6659, 0.6736], ["O", 0.2976, 0.3526, 0.6885], ["O", 0.5083, 0.958, 0.9663], ["O", 0.9425, 0.706, 0.7559], ["O", 0.1809, 0.0228, 0.9227], ["O", 0.6613, 0.9469, 0.7532], ["P", 0.9926, 0.6636, 0.6427], ["O", 0.9381, 0.1072, 0.8632], ["O", 0.2026, 0.5224, 0.919], ["O", 0.6908, 0.8233, 0.9643], ["P", 0.2671, 0.9933, 0.945], ["O", 0.8113, 0.5508, 0.8705], ["P", 0.6547, 0.9991, 0.7813], ["O", 0.6247, 0.3594, 0.9216], ["O", 0.9636, 0.9426, 0.7626], ["P", 0.2958, 0.9066, 0.694], ["P", 0.0793, 0.0043, 0.6875], ["O", 0.5563, 0.0145, 0.6313], ["P", 0.2257, 0.125, 0.8957], ["P", 0.8664, 0.7951, 0.7611], ["P", 0.1825, 0.5107, 0.9517], ["O", 0.4931, 0.7645, 0.6724], ["O", 0.6483, 0.9612, 0.8719], ["O", 0.414, 0.064, 0.6926], ["O", 0.9961, 0.7222, 0.8362], ["O", 0.8567, 0.657, 0.6306], ["O", 0.1639, 0.9296, 0.6946], ["O", 0.3261, 0.3664, 0.7578], ["O", 0.6083, 0.2653, 0.7187], ["P", 0.8898, 0.5538, 0.7437], ["O", 0.3568, 0.9492, 0.9274], ["O", 0.056, 0.5208, 0.9614], ["O", 0.1569, 0.0907, 0.6595], ["O", 0.9519, 0.9628, 0.9598], ["O", 0.284, 0.9021, 0.8201], ["O", 0.709, 0.1574, 0.7845], ["Sc", 0.5521, 0.6663, 0.9307], ["P", 0.9113, 0.7161, 0.862], ["P", 0.995, 0.2011, 0.8872], ["O", 0.6559, 0.1896, 0.6709], ["O", 0.4927, 0.8181, 0.9238], ["O", 0.7623, 0.7495, 0.7342], ["P", 0.6892, 0.0993, 0.6491], ["O", 0.7796, 0.2808, 0.9691], ["O", 0.6713, 0.6408, 0.6869], ["O", 0.3827, 0.8918, 0.8758], ["O", 0.7862, 0.5465, 0.7188], ["O", 0.5151, 0.5043, 0.9035], ["P", 0.6885, 0.6106, 0.7165], ["P", 0.6129, 0.5969, 0.7962], ["O", 0.333, 0.6928, 0.6299], ["P", 0.5295, 0.3767, 0.9015], ["O", 0.1172, 0.802, 0.6294], ["Sc", 0.7036, 0.823, 0.6671], ["O", 0.7673, 0.7215, 0.7864], ["O", 0.3184, 0.8498, 0.6657], ["P", 0.0894, 0.498, 0.8936], ["O", 0.9122, 0.1956, 0.913], ["P", 0.5121, 0.3257, 0.6393], ["O", 0.9598, 0.4652, 0.9095], ["O", 0.812, 0.4433, 0.7646], ["P", 0.5069, 0.9131, 0.8584], ["O", 0.8383, 0.7016, 0.9637], ["O", 0.5492, 0.5096, 0.7309], ["P", 0.7217, 0.3951, 0.8609], ["Sc", 0.6977, 0.8528, 0.8413], ["Sc", 0.6552, 0.3007, 0.7912], ["O", 0.7315, 0.0189, 0.6679], ["P", 0.1547, 0.2821, 0.6992], ["O", 0.5164, 0.3067, 0.6725], ["O", 0.5318, 0.0405, 0.8372], ["O", 0.0142, 0.5572, 0.7308], ["O", 0.221, 0.0492, 0.87], ["O", 0.2857, 0.8169, 0.7178], ["O", 0.5014, 0.4545, 0.6319], ["O", 0.7267, 0.3794, 0.8298], ["O", 0.1966, 0.3058, 0.6292], ["O", 0.6145, 0.085, 0.9216], ["O", 0.3717, 0.5945, 0.7337], ["P", 0.0925, 0.1787, 0.6455], ["O", 0.5997, 0.459, 0.7903], ["O", 0.508, 0.5382, 0.961], ["O", 0.6944, 0.8084, 0.6282], ["O", 0.1539, 0.6185, 0.8742], ["O", 0.566, 0.3609, 0.8698], ["O", 0.1001, 0.3529, 0.7177], ["O", 0.3164, 0.6375, 0.963], ["O", 0.4843, 0.9316, 0.7892], ["O", 0.598, 0.6395, 0.8248], ["O", 0.3855, 0.1897, 0.6287], ["O", 0.1342, 0.1937, 0.8993], ["O", 0.17, 0.372, 0.9613], ["O", 0.2346, 0.5975, 0.6776], ["P", 0.3498, 0.7175, 0.6615], ["P", 0.556, 0.2101, 0.691], ["O", 0.5131, 0.6158, 0.7745], ["O", 0.7519, 0.2995, 0.8779], ["O", 0.166, 0.871, 0.9629], ["O", 0.4581, 0.1421, 0.799], ["O", 0.0185, 0.7775, 0.8858], ["P", 0.4228, 0.5098, 0.7498], ["P", 0.8229, 0.8223, 0.951], ["P", 0.5042, 0.9514, 0.9341], ["O", 0.8182, 0.7777, 0.8587], ["O", 0.8094, 0.201, 0.63], ["O", 0.3544, 0.1277, 0.9616], ["O", 0.4811, 0.7872, 0.8409], ["O", 0.9294, 0.9084, 0.6828], ["O", 0.7739, 0.7877, 0.921], ["P", 0.4308, 0.0031, 0.8106], ["O", 0.0414, 0.2259, 0.6716], ["O", 0.1125, 0.1217, 0.7098], ["O", 0.977, 0.0725, 0.6268], ["O", 0.0015, 0.5372, 0.6297], ["Sc", 0.1958, 0.5754, 0.7186], ["Sc", 0.1866, 0.8214, 0.859], ["Sc", 0.7774, 0.2818, 0.9205], ["O", 0.3759, 0.2423, 0.9048], ["O", 0.0782, 0.3654, 0.8779], ["O", 0.6479, 0.3399, 0.6279], ["O", 0.7143, 0.952, 0.8057]]}, "definitions": "The barrier for holes is the channel's valence edge less the insulator's, and that for electrons is the insulator's conduction edge less the channel's. By our own rule, the glass's valence edge passes over one filled level for every 20 anions, which in oxides usually puts it 0.2 to 0.7 eV under the highest, and with nitrogen can put it further. Its conduction edge passes over up to as many empty levels that are spread over fewer than ten atoms.", "run_times": ["r²SCAN and HSE06 on the channel's crystal (4 atoms): 11 s on 16 vCPUs (Intel Xeon).", "melt, quench and vibrations of the glass with PET-MAD, 6 runs (112 atoms): 2,142 to 3,061 s each on 4 vCPUs (AMD EPYC).", "r²SCAN relaxation of the glass in the DFT code, 5 runs (112 atoms): 196 to 743 s each on 16 vCPUs (AMD EPYC, Intel Xeon).", "levels of the glass in the DFT code, once with HSE06 and twice with dielectric-dependent PBE0, 5 runs (112 atoms): 290 to 446 s each on 16 vCPUs (AMD EPYC, Intel Xeon).", "r²SCAN relaxation of the glass in the DFT code, with no result: 1,686 s on 16 vCPUs (Intel Xeon).", "melt and quench of the insulator on the channel with PET-MAD, 10 runs (289 atoms): 898 to 2,564 s each on 16 vCPUs (AMD EPYC, Intel Xeon).", "r²SCAN relaxation of the stack in the DFT code, 10 runs (379 atoms): 426 to 1,773 s each on 16 vCPUs (AMD EPYC, Intel Xeon)."]}